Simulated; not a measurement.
{"formula": "SrMg6Sn6", "space_group": "Immm", "property": "relaxed structure and formation energy", "method": {"name": "r²SCAN", "program": "dft", "known_error": "On alloys and other crystals with few anions or none in our tests, it missed measured formation enthalpies by 0.05 eV per atom and volumes by 1.5% on average. Its competing phases and elements may have used any of our builds. Put on one zero, their energies agreed within 0.13 meV per atom in nine of ten, but about one magnetic run in fifty ended in another state."}, "notes": ["A learned potential took the relaxation's first steps, and DFT finished it. No distortion of lower symmetry was looked for, except any that an order of spins or orbitals brings, so the crystal may be unstable against one.", "The values with spin–orbit coupling rest on a further run, with no atom moved. All the others leave it out.", "The hull is built from a list of measured and predicted phases of these elements, in the same method. Most of those were relaxed by a learned potential and then loosely by DFT, which in a few left the potential's cell as it was.", "The states at the Fermi level are averaged over about 0.1 eV.", "A label such as Mg1 counts that element's sites, in the structure's order.", "The formation energy is relative to fcc Sr (ferromagnetic in r²SCAN, unlike the real metal; the moments lower that metal by about 8 meV per Sr atom), hcp Mg and grey Sn.", "Our list of phases has no other structure of this formula, so none was compared.", "r²SCAN puts grey tin, the reference for Sn, about 0.1 eV per atom too far below white tin, the metal (against the real difference in Mehl et al., arXiv:2010.07168). So a metal's formation energy can be about 0.1 eV too high for each Sn atom, as our fit to measured intermetallics also finds, with a wide scatter. That changes its energy above the hull only where elemental Sn is a competing phase."], "structure": {"cell": {"a": 6.284, "b": 9.479, "c": 11}, "sites": [["Sr", "2a", 0, 0, 0], ["Mg", "4h", 0, 0.2217, 0.5], ["Mg", "8k", 0.25, 0.25, 0.25], ["Sn", "4g", 0, 0.3482, 0], ["Sn", "4i", 0, 0, 0.3101], ["Sn", "4j", 0.5, 0, 0.1473]], "relaxed_in": "r²SCAN", "before_relaxation": {"source": "a calculated one from the Alexandria database", "space_group": "Immm", "cell": {"a": 6.292, "b": 9.601, "c": 10.986}, "sites": [["Sr", "2a", 0, 0, 0], ["Mg", "4h", 0, 0.2281, 0.5], ["Mg", "8k", 0.25, 0.25, 0.25], ["Sn", "4g", 0, 0.3484, 0], ["Sn", "4i", 0, 0, 0.3147], ["Sn", "4j", 0.5, 0, 0.1519]]}}, "values": {"formation_energy_eV_per_atom": -0.201, "energy_above_hull_meV_per_atom": 119, "cohesive_energy_eV_per_atom": 2.63, "band_gap_eV": 0.0, "states_at_fermi_level_per_eV_per_atom": 0.45, "unenhanced_sommerfeld_coefficient_mJ_per_K2_per_mol_of_atoms": 1.07, "density_g_per_cm3": 4.79, "volume_Å3_per_atom": 25.2, "magnetic_order": "none", "formation_energy_with_spin_orbit_eV_per_atom": -0.201, "band_gap_with_spin_orbit_eV": 0.0, "states_at_fermi_level_with_spin_orbit_per_eV_per_atom": 0.45, "dimensions_of_bonding": 3, "is_polar": false, "nearest_neighbours_Å": {"Sn–Sn": 2.88, "Mg–Sn": 2.92, "Sr–Sn": 3.3}, "neighbours": {"Sr": "8 Sn (2 at 3.30, 2 at 3.41 and 4 at 3.54 Å)", "Mg1": "6 Sn (2 at 2.96, 2 at 3.10 and 2 at 3.21 Å) and 4 Mg at 3.18 Å", "Mg2": "6 Sn (2 at 2.92, 2 at 3.06 and 2 at 3.30 Å) and 4 Mg (2 at 3.14 and 2 at 3.18 Å)", "Sn1": "1 Sn at 2.88 Å, 6 Mg (2 at 3.21 and 4 at 3.30 Å) and 1 Sr at 3.30 Å", "Sn2": "6 Mg (4 at 2.92 and 2 at 2.96 Å), 1 Sr at 3.41 Å and 2 Sn at 3.62 Å", "Sn3": "6 Mg (4 at 3.06 and 2 at 3.10 Å), 3 Sn (1 at 3.24 and 2 at 3.62 Å) and 2 Sr at 3.54 Å"}, "shortest_distances_of_other_pairs_Å": {"Sr–Mg": 3.96}, "lowest_mixture_of_other_formulas": [{"formula": "Mg2Sn", "space_group": "Fm-3m", "share_of_atoms": 0.692, "formation_energy_eV_per_atom": -0.26, "structure_is_from": "the Materials Project"}, {"formula": "SrSn2", "space_group": "P6_3mc", "share_of_atoms": 0.231, "formation_energy_eV_per_atom": -0.604, "structure_is_by_analogy": true}, {"formula": "Sn", "share_of_atoms": 0.077}], "energy_above_that_mixture_meV_per_atom": 119}, "notes_on_the_results": {"notes": ["No moments survive from a start with parallel spins."]}, "run_times": {"relaxation_and_ground_state": ["The learned potential PET-MAD, first guess at the structure, which DFT may not use (13 atoms): 12 s on 4 vCPUs (Intel Xeon).", "r²SCAN single point, 3 runs (13 atoms): from 20 s (96 k-points, light settings) to 40 s (32 k-points, spin-polarised) on 4 vCPUs (Intel Xeon), summing to 96 s.", "r²SCAN single point (13 atoms, 288 k-points): 18 s on 16 vCPUs (Intel Xeon).", "r²SCAN relaxation, 2 runs (13 atoms, 5 steps): 10 s (288 k-points) and 16 s (144 k-points) on 16 vCPUs.", "r²SCAN single point with band energies (13 atoms, 160 k-points, bands at 137 k-points): 29 s on 16 vCPUs (Intel Xeon).", "r²SCAN single point with density of states (13 atoms, 75 k-points, 600-point k-mesh for the density of states): 17 s on 16 vCPUs (Intel Xeon).", "r²SCAN+SOC single point with density of states (13 atoms, 75 k-points, 600-point k-mesh for the density of states): 32 s on 16 vCPUs (AMD EPYC).", "Together these used 40 vCPU-minutes."]}}